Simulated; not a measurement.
{"formula": "Zr2FePt9", "space_group": "P4/mmm", "property": "electric field gradients and quadrupole couplings", "method": {"name": "r²SCAN", "program": "dft", "known_error": "These runs use the DFT code's usual PAW data, as the ground state did."}, "notes": ["The gradients are for atoms at rest. Vzz is the tensor's principal value of largest size. A coupling is the size of eQVzz/h, for the isotope's tabulated quadrupole moment Q (Stone, IAEA, INDC(NDS)-0833, 2021). A site's number counts its element's sites in the structure's order.", "Spin–orbit coupling is left out, which can move the gradients at and beside Pt. In our tests it moved some heavy elements' by next to nothing, and Bi's in Bi₂Se₃ by over half.", "The remaining notes are on the crystal's structure and ground state.", "r²SCAN puts the magnetic metals Cr, Fe and Co too low in energy beside many of their compounds, so one that has been made can seem unstable, most of all where that element is among its competing phases.", "r²SCAN can give a metal moments that are too large, or that the real one lacks, and can choose the wrong order."], "caution": "Some of these results are doubtful; see the notes after them.", "structure": {"cell": {"a": 3.984, "c": 11.905}, "sites": [["Zr", "2g", 0, 0, 0.3275], ["Fe", "1a", 0, 0, 0], ["Pt", "1c", 0.5, 0.5, 0], ["Pt", "2e", 0, 0.5, 0.5], ["Pt", "2h", 0.5, 0.5, 0.3307], ["Pt", "4i", 0, 0.5, 0.1607]], "relaxed_in": "r²SCAN", "starting_structure": "a calculated one from the Alexandria database"}, "values": {"sites": {"Zr": {"Vzz_1e21_V_per_m2": -0.13, "asymmetry": 0.06, "isotope": "91Zr", "quadrupole_coupling_size_MHz": 0.571, "highest_NQR_line_MHz": 0.171}, "Fe": {"Vzz_1e21_V_per_m2": -1.17, "asymmetry": 0.56}, "Pt1": {"Vzz_1e21_V_per_m2": -4.89, "asymmetry": 0.22, "Vzz_axis": "along c"}, "Pt2": {"Vzz_1e21_V_per_m2": -7.82, "asymmetry": 0.13, "Vzz_axis": "at right angles to c"}, "Pt3": {"Vzz_1e21_V_per_m2": -9.59, "asymmetry": 0.01, "Vzz_axis": "along c"}, "Pt4": {"Vzz_1e21_V_per_m2": -6.84, "asymmetry": 0.12, "Vzz_axis": "at right angles to c"}}}, "ground_state": {"method": "r²SCAN", "program": "dft", "energy_above_hull_meV_per_atom": 3, "magnetic_order": "antiferromagnetic"}, "notes_on_the_results": {"notes": ["By Löwdin's projections in the DFT code, Pt2's d orbitals hold 8.98 electrons, and dxy + dx²−y² − (dxz + dyz)/2 − dz² is 0.00, with z along the axis of Vzz; Pt3's d orbitals hold 8.97 electrons, and dxy + dx²−y² − (dxz + dyz)/2 − dz² is 0.00, with z along the axis of Vzz; Pt4's d orbitals hold 9.00 electrons, and dxy + dx²−y² − (dxz + dyz)/2 − dz² is +0.03, with z along the axis of Vzz. These counts move charge from anions to cations, so they compare only between sites with like neighbours, and to about 0.03 electron. A positive imbalance makes Vzz more positive, but uneven p orbitals, which aren't counted, often outweigh it.", "The gradient at Pt1, Pt2, Pt3 and Pt4 is what is left of large parts that cancel.", "At Zr and Fe, a coarser mesh of k-points may change the gradient by up to a quarter, or by 0.04 × 10²¹ V/m² where it is small.", "We haven't compared a gradient at Pt1, Pt2, Pt3 and Pt4 with measurement, so the known error doesn't cover it.", "The gradients are those of the magnetic state, whose order, uneven filling of the orbitals or slight distortion can give a site a gradient or an asymmetry that the structure's symmetry forbids. Where it makes a site's atoms differ, the largest is given. Vzz runs from −6.84 to −6.41 at Pt4. An NQR line leaves out the hyperfine field of that order, which would split it."]}, "run_times": {"this_property": ["r²SCAN single point with electric field gradients (24 atoms, 480 k-points, spin-polarised): 4.4 min on 16 vCPUs (Intel Xeon).", "r²SCAN single point with electric field gradients on a coarser k-mesh as a check (24 atoms, 280 k-points, spin-polarised): 4.9 min on 16 vCPUs (Intel Xeon).", "r²SCAN single point (24 atoms, 280 k-points, spin-polarised): 54 s on 16 vCPUs (AMD EPYC).", "Together these used 2.7 vCPU-hours."]}}